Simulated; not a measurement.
{"formula": "CaLa2Mg", "space_group": "Immm", "property": "orbital make-up of the electronic states", "method": {"name": "r²SCAN, with Löwdin's projections of the states", "program": "our DFT code", "known_error": "In our tests on 61 crystals, our DFT code and VASP agreed within 0.05 eV on a centre and 1 point on a share nine times in ten, but another choice of orbitals often changes a share by 10 to 60% of itself, and typically moves a centre by 0.1 eV, or by 0.3 for an early metal's d and 0.7 for a metal's p."}, "notes": ["Our DFT code projects the states on free atoms' orbitals, made orthogonal by Löwdin's method, and our own script averages over energy, so counts and shares are approximate.", "A shell's centre is the mean energy of the middle 80% of its filled states, over all its element's atoms, and its marks are the means around their 10% and 90% points. Its count includes its share of the bonds, so a formally empty shell has one too.", "Energies are from the Fermi level, and states are counted down to −12 eV, or −17 for La 5d. A shell may have gaps between its marks, so its centre is a mean and needn't be a level. Weight in a distant band can pull a mark far out, and the centre too.", "Densities of states are of both spins, and are converged to about 5%, except beside narrow peaks and in dips. Those at the Fermi level are averaged over about 0.1 eV, so beside a steep edge they take in its tail.", "The rest of the states lies in shells that aren't named, such as most elements' outer s, or in no orbital, as between the atoms. Most metals' empty p shells aren't projected on, so their neighbours' counts and shares take in part of that weight.", "The empty d shell of Ca is projected on for the shares, and not for the counts.", "The d shells of Ca and La are wide enough to take in part of the neighbours' states, so their weight in the filled states and at the Fermi level can be too high.", "The f shell of La is empty in the free atom, so its count is mixed in from other states, and its weight in the filled states and at the Fermi level depends much on the projection."], "values": {"filled_shells": {"La 5d": {"electrons_per_atom": 2.7, "centre_eV": -0.82, "lower_mark_eV": -2.0, "upper_mark_eV": -0.2}, "La 4f": {"electrons_per_atom": 0.1, "centre_eV": -0.54, "lower_mark_eV": -1.4, "upper_mark_eV": -0.1}}, "states_at_the_fermi_level_per_eV_per_atom": 0.88, "mean_states_per_eV_per_atom_in_ranges_from_the_fermi_level": {"−1.5 to 0 eV": 1.12, "−0.3 to 0 eV": 1.18, "0 to 0.3 eV": 1.02, "0 to 1.5 eV": 1.23}, "shares_at_the_fermi_level_percent": {"La 5d": 59, "Ca 3d": 13, "La 4f": 5, "the rest": 23}, "states_at_the_fermi_level_per_eV_per_atom_of_its_element": {"Ca 3d": 0.45, "La 5d": 1.04, "La 4f": 0.086}}, "structure": {"cell": {"a": 3.87, "b": 5.684, "c": 12.675}, "sites": [["Ca", "2a", 0, 0, 0], ["La", "4j", 0.5, 0, 0.2807], ["Mg", "2c", 0.5, 0.5, 0]], "relaxed_in": "r²SCAN", "starting_structure": "a calculated one from the Alexandria database"}, "ground_state": {"method": "r²SCAN", "program": "our DFT code", "energy_above_hull_meV_per_atom": 53, "magnetic_order": "none"}, "notes_on_the_results": {"notes": ["Within 1.5 eV of the Fermi level the density of states, per eV and atom and averaged over about 0.1 eV, is highest (2.08) at the upper end of that range. Within 1.5 eV of the Fermi level it is lowest (0.73) at −1.20 eV."]}, "run_times": {"this_property": ["Our DFT code, r²SCAN single point with density of states, 2 runs (4 atoms, 10×10×10 k-mesh, 18×18×18 k-mesh for the density of states): 14 to 27 s each on 16 vCPUs.", "Of these, the runs added for the analysis of the shells (methods run: r²SCAN) used 7.2 vCPU-minutes.", "Of these, the runs added for the analysis of the Fermi level (methods run: r²SCAN) used 3.7 vCPU-minutes.", "A calculation may also rest on runs that weren't added for it."]}}